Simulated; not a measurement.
{"formula": "SrCu2Ga3", "space_group": "P6/mmm", "property": "optical response and colour of a metal", "method": {"name": "r²SCAN", "program": "dft", "known_error": "In our tests on 21 metals, its reflectance near 633 nm missed the measured one by 4 percentage points in the median, but by 19 to 28 in copper, TiN and AuAl₂, and in an earlier test by 38 in VN."}, "notes": ["The spectrum is that of independent particles, without local fields or spin–orbit coupling. The free electrons' damping isn't calculated, but taken as 0.1 eV. The transitions between bands are smeared by 0.1 eV, and their lifetimes, which would smooth peaks and dips, are left out.", "A reflectance is a flat surface's at normal incidence, and the colour is that of its mirror reflection in daylight. They and ε are means over polarisations. The film is free-standing and has that mean ε, and the sunlight is AM1.5G. The sphere is far smaller than the wavelength, and a value for a range is a mean over photon energy.", "r²SCAN puts the filled d bands of Cu too high, so any transitions from them begin too low, in a true metal by some tenths of an eV.", "The lowest plasmon is taken as the first energy at which ε₁ rises through zero with an ε₂ under 2, or under 5 if that zero is sharp. The strongest peak of energy loss can lie far higher. Over 8 eV ε₁ often grazes zero, so the plasmon can be many eV wide, and another zero could have counted. Its energy hasn't been tested against measurement."], "caution": "The crystal's structure or ground state is in some doubt; see the notes after the results.", "values": {"unscreened_plasma_energy_of_free_electrons_eV": 6.13, "polarisation_of_plasmon_and_onset": "none, as they are those of the mean ε", "lowest_plasmon_eV": 13.35, "interband_onset_eV": null, "reflectance_percent": {"450 nm": 58, "550 nm": 58, "633 nm": 67, "650 nm": 69}, "permittivity_at_633_nm": {"ε1": -12, "ε2": 15}, "interband_ε2": {"0.5 eV": 19, "0.75 eV": 14, "1 eV": 30, "1.25 eV": 48, "1.5 eV": 34, "2 eV": 14, "3 eV": 9.8, "5 eV": 6.8}, "plasmonic_quality_−ε1/ε2_at_633_nm": 0.8, "colour_CIELAB": {"L*": 82, "a*": 4, "b*": 3, "C*": 5}, "sunlight_absorbed_by_an_opaque_piece_percent": 33, "daylight_through_a_10_nm_film_percent": 28, "width_of_hyperbolic_range_eV": 0.0, "absorption_of_a_small_sphere_in_water_um2_per_um3": {"400 to 700 nm": 19, "700 to 1350 nm": 3.7}, "mean_interband_ε2_from_800_to_2500_nm": 29}, "structure": {"cell": {"a": 5.452, "c": 4.085}, "sites": [["Sr", "1a", 0, 0, 0], ["Cu", "2c", "1/3", "2/3", 0], ["Ga", "3g", 0.5, 0, 0.5]], "relaxed_in": "r²SCAN", "starting_structure": "a calculated one from the Alexandria database"}, "ground_state": {"method": "r²SCAN", "program": "dft", "energy_above_hull_meV_per_atom": 43, "magnetic_order": "none"}, "notes_on_the_results": {"notes": ["The free electrons' plasma energy is 6.13 eV (6.1 across c and 6.2 along c). The mean ε₁ first rises through zero at 1.06 eV, but with an ε₂ of 37 that is too damped to count as a plasmon. The lowest zero that is sharp, or has little loss, is the plasmon at 13.35 eV.", "Up to 8 eV, the mean ε₂ of the transitions between bands has a local peak of 49 at 1.3 eV. It is already over 1 at 0.3 eV, the lowest energy that is looked at, so no onset is given. A clear window, in which it stays under 1 just above the plasmon, is looked for only where the plasmon lies under 5 eV.", "At 633 nm, by axis, ε is −15 + 15i across c and −5.1 + 13i along c. Depending on the polarisation, it reflects 72% across c and 56% along c, a contrast of 16 points.", "The absorption of a small sphere of it in water has no strong, clear peak between 0.5 and 5 eV, but rises to 77 μm² per μm³ by 5 eV. The sphere's plasmon needs ε₁ near −3.5 and a small ε₂.", "From 2.94 eV to 3.38 eV, ε₁ is negative for one polarisation and positive for another, and that is the widest of several such stretches. But to count as hyperbolic it has to be larger in size than ε₂ in both, and no such range is 0.05 eV wide. Within that stretch it comes nearest at 3.12 eV, where ε is −6.5 + 9.8i across c and 3.4 + 10i along c.", "The remaining notes are on the crystal's structure and ground state.", "Another structure of this formula, one from OQMD in space group Cmcm, lies 43 meV per atom below the crystal."]}, "run_times": {"this_property": ["r²SCAN single point with independent-particle optics (6 atoms, 704 k-points, 83 bands, k·p interpolation between the k-points): 53 s on 4 vCPUs (Intel Xeon)."]}}